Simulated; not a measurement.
{"series": "On fluorides and fluorinated surfaces, a metal atom takes 2 OiPr in exchange for the surface's halide", "what_changes": "the surface", "about": "These values are gathered from the members' own records, and the series may have further members that aren't given here. A pair of members is compared in the methods that have both. The methods disagree on it if two put it in opposite orders, each by more than any stated margin, and it's otherwise too close to tell if one is within that margin. Signs are counted likewise. A percentage is null where the mean size is within the margin. Agreement between methods doesn't show that they're right.", "quantities": [{"quantity": "the energy to take up the last ligand from its acid, in eV", "methods_and_checks": ["A model of a step in thermal atomic layer etching. Materials and reagents are varied systematically, so this pair needn't be a known or workable etch. Each value is the energy of its equation's right side less the left, so a large positive one is a very unfavourable step. What isn't in square brackets is a gas. Each gas is the one written molecule, though some would condense or form dimers, as those of Al and Ga do strongly. Plane-wave PAW DFT, with no zero-point terms. Learned potentials proposed the structures, r²SCAN+rVV10 converged them, and any other method is a single point on those. RPBE has no dispersion term, so can put a state that dispersion binds, as it does a large adsorbed molecule, far too high. This sort missed our check against the temperatures at which chlorosilanes and TiCl₄ begin to etch fluoride powders, which tests only an order. Over 17 cases, the energy of an atom's whole removal from one flat face in r²SCAN+rVV10 put 28 of 38 like pairs (74%) in the measured order, where the mark was 75% and chance gives 50%. Those cases rest on seven slabs, and no other ligand or sort of surface was tested. With two or more ligands on the atom, one search alone can miss a far lower form. "], "members": [{"member": "GaF₃(01-12) at its fivefold site", "note": "[Ga with 1 OiPr] + iPrOH → [Ga with 2 OiPr] + HF. OiPr is isopropoxide. By a learned potential, the surface with 2 OiPr on its Ga atom and 2 F fewer is metastable by about 0.9 eV.", "HSE06-D3(BJ)": 0.59, "rev-vdW-DF2": 0.47, "RPBE": 1.21, "ωB97M-V": 0.45}, {"member": "HfF₄(100)", "note": "[Hf with 1 OiPr] + iPrOH → [Hf with 2 OiPr] + HF. OiPr is isopropoxide.", "r²SCAN+rVV10": 0.1, "HSE06-D3(BJ)": 0.1, "rev-vdW-DF2": 0.13, "RPBE": 0.91, "ωB97M-V": 0.06}, {"member": "InF₃(01-12)", "note": "[In with 1 OiPr] + iPrOH → [In with 2 OiPr] + HF. OiPr is isopropoxide. By a learned potential, the surface with 2 OiPr on its In atom and 2 F fewer is metastable by about 0.3 eV.", "r²SCAN+rVV10": 0.26, "HSE06-D3(BJ)": 0.25, "rev-vdW-DF2": 0.28, "RPBE": 1.13, "ωB97M-V": 0.21}, {"member": "LaF₃(0001)", "note": "[La with 1 OiPr] + iPrOH → [La with 2 OiPr] + HF. OiPr is isopropoxide.", "r²SCAN+rVV10": 0.4, "HSE06-D3(BJ)": 0.29, "rev-vdW-DF2": 0.41, "RPBE": 1.13, "ωB97M-V": 0.34}, {"member": "MgF₂(110)", "note": "[Mg with 1 OiPr] + iPrOH → [Mg with 2 OiPr] + HF. OiPr is isopropoxide. By a learned potential, the surface with 2 OiPr on its Mg atom and 2 F fewer is metastable by about 0.8 eV.", "r²SCAN+rVV10": 1.23, "HSE06-D3(BJ)": 1.14, "rev-vdW-DF2": 1.22, "RPBE": 1.91, "ωB97M-V": 1.16}, {"member": "ScF₃(100) at its fivefold site", "note": "[Sc with 1 OiPr] + iPrOH → [Sc with 2 OiPr] + HF. OiPr is isopropoxide. By a learned potential, the surface with 2 OiPr on its Sc atom and 2 F fewer is metastable by about 0.2 eV. Its own record lists a doubt.", "r²SCAN+rVV10": 0.57, "HSE06-D3(BJ)": 0.59, "rev-vdW-DF2": 0.64, "RPBE": 1.42, "ωB97M-V": 0.59}, {"member": "SrF₂(111)", "note": "[Sr with 1 OiPr] + iPrOH → [Sr with 2 OiPr] + HF. OiPr is isopropoxide.", "r²SCAN+rVV10": 0.7, "HSE06-D3(BJ)": 0.55, "rev-vdW-DF2": 0.69, "RPBE": 1.2, "ωB97M-V": 0.66}, {"member": "ZnF₂(110)", "note": "[Zn with 1 OiPr] + iPrOH → [Zn with 2 OiPr] + HF. OiPr is isopropoxide. By a learned potential, the surface with 2 OiPr on its Zn atom and 2 F fewer is metastable by about 0.4 eV.", "r²SCAN+rVV10": 0.55, "HSE06-D3(BJ)": 0.59, "rev-vdW-DF2": 0.45, "RPBE": 1.28}, {"member": "fluorinated bixbyite In₂O₃(111), with 3.4 F per nm²", "note": "[In with 1 OiPr] + iPrOH → [In with 2 OiPr] + HF. OiPr is isopropoxide.", "r²SCAN+rVV10": 0.0, "HSE06-D3(BJ)": -0.08, "rev-vdW-DF2": 0.01, "RPBE": 0.8, "ωB97M-V": -0.07}, {"member": "fluorinated monoclinic HfO₂(-111), with 18.3 F per nm²", "note": "[Hf with 1 OiPr] + iPrOH → [Hf with 2 OiPr] + HF. It starts from a rebuilt surface, 1.19 eV below the prepared one in r²SCAN+rVV10, in which the Hf atom has already come out onto the surface, 6.3 Å from its site, and has 6 F as neighbours. An O and an F have also traded sites 8 Å from that atom, which gives 0.2 eV of that gain. With 1 OiPr, 1 of the surface's own O has changed site. That state's energy includes this, on which the methods can differ much. With 1 OiPr, the Hf atom has moved 6.6 Å from its place in the rebuilt surface. With 2 OiPr, 1 of the surface's own O has changed site. That state's energy includes this, on which the methods can differ much. With 2 OiPr, the Hf atom has moved 6.6 Å from its place in the rebuilt surface. OiPr is isopropoxide. The whole face can rebuild to a lower form. Its own record lists a doubt.", "r²SCAN+rVV10": -0.19, "HSE06-D3(BJ)": -0.28, "rev-vdW-DF2": -0.18, "ωB97M-V": -0.28}, {"member": "fluorinated monoclinic ZrO₂(-111), with 18.0 F per nm²", "note": "[Zr with 1 OiPr] + iPrOH → [Zr with 2 OiPr] + HF. It starts from a rebuilt surface, 0.85 eV below the prepared one in r²SCAN+rVV10, in which the Zr atom has already come out onto the surface, 6.4 Å from its site, and has 6 F as neighbours. An O and an F have also traded sites 8 Å from that atom, which gives 0.2 eV of that gain. With 1 OiPr, 1 of the surface's own O has changed site. That state's energy includes this, on which the methods can differ much. With 1 OiPr, the Zr atom has moved 6.6 Å from its place in the rebuilt surface. With 2 OiPr, 1 of the surface's own O has changed site. That state's energy includes this, on which the methods can differ much. With 2 OiPr, the Zr atom has moved 6.6 Å from its place in the rebuilt surface. OiPr is isopropoxide. The whole face can rebuild to a lower form. Its own record lists a doubt.", "r²SCAN+rVV10": -0.13, "HSE06-D3(BJ)": -0.24, "rev-vdW-DF2": -0.13, "ωB97M-V": -0.22}, {"member": "fluorinated rutile SnO₂(110), with 9.3 F per nm²", "note": "[Sn with 1 OiPr] + iPrOH → [Sn with 2 OiPr] + HF. With 2 OiPr, 1 of the surface's own O has changed site. That state's energy includes this, on which the methods can differ much. OiPr is isopropoxide. By a learned potential, the surface with 2 OiPr on its Sn atom and 2 F fewer is metastable by about 2.5 eV. Its own record lists a doubt.", "r²SCAN+rVV10": 1.74, "HSE06-D3(BJ)": 1.72, "rev-vdW-DF2": 1.41, "RPBE": 1.82}, {"member": "fluorinated wurtzite ZnO(10-10), with 11.9 F per nm²", "note": "[Zn with 1 OiPr] + iPrOH → [Zn with 2 OiPr] + HF. OiPr is isopropoxide. The whole face can rebuild to a lower form.", "r²SCAN+rVV10": 0.0, "HSE06-D3(BJ)": -0.03, "rev-vdW-DF2": 0.01, "RPBE": 0.65, "ωB97M-V": -0.04}, {"member": "fluorinated α-Al₂O₃(0001), with 10.2 F per nm²", "note": "[Al with 1 OiPr] + iPrOH → [Al with 2 OiPr] + HF. It starts from a rebuilt surface, 0.97 eV below the prepared one in r²SCAN+rVV10, in which the Al atom has moved 5.5 Å and has 3 F and 3 O as neighbours. OiPr is isopropoxide. Its own record lists a doubt.", "r²SCAN+rVV10": -0.36, "HSE06-D3(BJ)": -0.45, "rev-vdW-DF2": -0.34, "RPBE": 0.32, "ωB97M-V": -0.45}, {"member": "fluorinated α-Al₂O₃(0001), with 15.3 F per nm²", "note": "[Al with 1 OiPr] + iPrOH → [Al with 2 OiPr] + HF. OiPr is isopropoxide. By a learned potential, the surface with 2 OiPr on its Al atom and 2 F fewer is metastable by about 0.6 eV. Its own record lists a doubt.", "r²SCAN+rVV10": 0.97, "HSE06-D3(BJ)": 0.87, "rev-vdW-DF2": 0.95, "RPBE": 1.82, "ωB97M-V": 0.83}, {"member": "fluorinated β-Ga₂O₃(010), with 11.6 F per nm²", "note": "[Ga with 1 OiPr] + iPrOH → [Ga with 2 OiPr] + HF. OiPr is isopropoxide. By a learned potential, the surface with 2 OiPr on its Ga atom and 2 F fewer is metastable by about 0.3 eV. The whole face can rebuild to a lower form.", "r²SCAN+rVV10": -0.05, "HSE06-D3(BJ)": -0.08, "rev-vdW-DF2": -0.04, "RPBE": 0.67, "ωB97M-V": -0.12}, {"member": "α-AlF₃(01-12) at its fivefold site", "note": "[Al with 1 OiPr] + iPrOH → [Al with 2 OiPr] + HF. With 2 OiPr, 1 of the surface's own F has gone to a new site, and that state's energy includes this, on which the methods can differ much. OiPr is isopropoxide. By a learned potential, the surface with 2 OiPr on its Al atom and 2 F fewer is metastable by about 0.8 eV.", "r²SCAN+rVV10": 1.02, "HSE06-D3(BJ)": 1.0, "rev-vdW-DF2": 0.92, "RPBE": 1.5, "ωB97M-V": 0.91}, {"member": "α-AlF₃(01-12) at its sixfold site", "note": "[Al with 1 OiPr] + iPrOH → [Al with 2 OiPr] + HF. OiPr is isopropoxide. By a learned potential, the surface with 2 OiPr on its Al atom and 2 F fewer is metastable by about 0.2 eV.", "r²SCAN+rVV10": 0.44, "HSE06-D3(BJ)": 0.45, "rev-vdW-DF2": 0.45, "RPBE": 1.13, "ωB97M-V": 0.44}, {"member": "α-AlF₃(01-12) with one added AlF₃ unit", "note": "[Al with 1 OiPr] + iPrOH → [Al with 2 OiPr] + HF. OiPr is isopropoxide.", "r²SCAN+rVV10": -0.09, "HSE06-D3(BJ)": -0.1, "rev-vdW-DF2": -0.08, "RPBE": 0.67, "ωB97M-V": -0.18}, {"member": "β-ZrF₄(100)", "note": "[Zr with 1 OiPr] + iPrOH → [Zr with 2 OiPr] + HF. OiPr is isopropoxide.", "r²SCAN+rVV10": 0.15, "HSE06-D3(BJ)": 0.14, "rev-vdW-DF2": 0.2, "RPBE": 1.0, "ωB97M-V": 0.13}, {"member": "β-ZrF₄(100) with one added ZrF₄ unit", "note": "[Zr with 1 OiPr] + iPrOH → [Zr with 2 OiPr] + HF. It starts from a rebuilt surface, 0.06 eV below the prepared one in r²SCAN+rVV10, in which the Zr atom has 6 F as neighbours. HSE06-D3(BJ), rev-vdW-DF2 and above all RPBE put the prepared surface below the rebuilt one, which shifts their values wherever only one side is rebuilt. With 2 OiPr, the Zr atom has moved 2.9 Å from its place in the rebuilt surface. OiPr is isopropoxide.", "r²SCAN+rVV10": 0.03, "HSE06-D3(BJ)": -0.14, "rev-vdW-DF2": -0.19, "RPBE": -0.2, "ωB97M-V": 0.04}]}, {"quantity": "the energy for the atom to leave with its ligands, in eV", "methods_and_checks": ["A model of a step in thermal atomic layer etching. Materials and reagents are varied systematically, so this pair needn't be a known or workable etch. Each value is the energy of its equation's right side less the left, so a large positive one is a very unfavourable step. What isn't in square brackets is a gas. Each gas is the one written molecule, though some would condense or form dimers, as those of Al and Ga do strongly. Plane-wave PAW DFT, with no zero-point terms. Learned potentials proposed the structures, r²SCAN+rVV10 converged them, and any other method is a single point on those. RPBE has no dispersion term, so can put a state that dispersion binds, as it does a large adsorbed molecule, far too high. This sort missed our check against the temperatures at which chlorosilanes and TiCl₄ begin to etch fluoride powders, which tests only an order. Over 17 cases, the energy of an atom's whole removal from one flat face in r²SCAN+rVV10 put 28 of 38 like pairs (74%) in the measured order, where the mark was 75% and chance gives 50%. Those cases rest on seven slabs, and no other ligand or sort of surface was tested. With two or more ligands on the atom, one search alone can miss a far lower form. "], "members": [{"member": "GaF₃(01-12) at its fivefold site", "note": "[Ga with 2 OiPr] → [vacancy] + GaF(OiPr)₂. By a learned potential, the surface with 2 OiPr on its Ga atom and 2 F fewer is metastable by about 0.9 eV. In r²SCAN+rVV10 the vacancy can heal by 1.1 eV.", "r²SCAN+rVV10": 5.12, "HSE06-D3(BJ)": 4.47, "rev-vdW-DF2": 4.06, "RPBE": 1.35, "ωB97M-V": 5.04}, {"member": "HfF₄(100)", "note": "[Hf with 2 OiPr] → [vacancy] + HfF₂(OiPr)₂.", "r²SCAN+rVV10": 4.46, "HSE06-D3(BJ)": 3.99, "rev-vdW-DF2": 3.41, "RPBE": 0.61, "ωB97M-V": 4.5}, {"member": "InF₃(01-12)", "note": "[In with 2 OiPr] → [vacancy] + InF(OiPr)₂. By a learned potential, the surface with 2 OiPr on its In atom and 2 F fewer is metastable by about 0.3 eV.", "r²SCAN+rVV10": 5.1, "HSE06-D3(BJ)": 4.7, "rev-vdW-DF2": 4.05, "RPBE": 1.66, "ωB97M-V": 5.05}, {"member": "LaF₃(0001)", "note": "[La with 2 OiPr] → [vacancy] + LaF(OiPr)₂.", "r²SCAN+rVV10": 6.82, "HSE06-D3(BJ)": 6.49, "rev-vdW-DF2": 5.75, "RPBE": 2.3, "ωB97M-V": 7.14}, {"member": "MgF₂(110)", "note": "[Mg with 2 OiPr] → [vacancy] + Mg(OiPr)₂. By a learned potential, the surface with 2 OiPr on its Mg atom and 2 F fewer is metastable by about 0.8 eV. In r²SCAN+rVV10 the vacancy can heal by 1.0 eV.", "r²SCAN+rVV10": 5.97, "HSE06-D3(BJ)": 5.8, "rev-vdW-DF2": 5.13, "RPBE": 2.78, "ωB97M-V": 5.82}, {"member": "ScF₃(100) at its fivefold site", "note": "[Sc with 2 OiPr] → [vacancy] + ScF(OiPr)₂. By a learned potential, the surface with 2 OiPr on its Sc atom and 2 F fewer is metastable by about 0.2 eV. In r²SCAN+rVV10 the vacancy can heal by 0.5 eV. Its own record lists a doubt.", "r²SCAN+rVV10": 5.38, "HSE06-D3(BJ)": 5.68, "rev-vdW-DF2": 4.92, "RPBE": 3.5, "ωB97M-V": 5.45}, {"member": "SrF₂(111)", "note": "[Sr with 2 OiPr] → [vacancy] + Sr(OiPr)₂.", "r²SCAN+rVV10": 6.78, "HSE06-D3(BJ)": 6.85, "rev-vdW-DF2": 6.19, "RPBE": 4.2, "ωB97M-V": 6.91}, {"member": "ZnF₂(110)", "note": "[Zn with 2 OiPr] → [vacancy] + Zn(OiPr)₂. By a learned potential, the surface with 2 OiPr on its Zn atom and 2 F fewer is metastable by about 0.4 eV. In r²SCAN+rVV10 the vacancy can heal by 0.7 eV.", "r²SCAN+rVV10": 4.41, "HSE06-D3(BJ)": 3.87, "rev-vdW-DF2": 3.53, "RPBE": 0.89, "ωB97M-V": 4.38}, {"member": "fluorinated bixbyite In₂O₃(111), with 3.4 F per nm²", "note": "[In with 2 OiPr] → [vacancy] + InF(OiPr)₂.", "r²SCAN+rVV10": 7.26, "HSE06-D3(BJ)": 6.94, "rev-vdW-DF2": 6.1, "RPBE": 3.34, "ωB97M-V": 7.46}, {"member": "fluorinated monoclinic HfO₂(-111), with 18.3 F per nm²", "note": "[Hf with 2 OiPr] → [vacancy] + HfF₂(OiPr)₂. It starts from a rebuilt surface, 1.19 eV below the prepared one in r²SCAN+rVV10, in which the Hf atom has already come out onto the surface, 6.3 Å from its site, and has 6 F as neighbours. An O and an F have also traded sites 8 Å from that atom, which gives 0.2 eV of that gain. With 2 OiPr, 1 of the surface's own O has changed site. That state's energy includes this, on which the methods can differ much. With 2 OiPr, the Hf atom has moved 6.6 Å from its place in the rebuilt surface. The whole face can rebuild to a lower form. Its own record lists a doubt.", "r²SCAN+rVV10": 3.94, "HSE06-D3(BJ)": 3.56, "rev-vdW-DF2": 2.91, "RPBE": -0.4, "ωB97M-V": 4.13}, {"member": "fluorinated monoclinic ZrO₂(-111), with 18.0 F per nm²", "note": "[Zr with 2 OiPr] → [vacancy] + ZrF₂(OiPr)₂. It starts from a rebuilt surface, 0.85 eV below the prepared one in r²SCAN+rVV10, in which the Zr atom has already come out onto the surface, 6.4 Å from its site, and has 6 F as neighbours. An O and an F have also traded sites 8 Å from that atom, which gives 0.2 eV of that gain. With 2 OiPr, 1 of the surface's own O has changed site. That state's energy includes this, on which the methods can differ much. With 2 OiPr, the Zr atom has moved 6.6 Å from its place in the rebuilt surface. The whole face can rebuild to a lower form. Its own record lists a doubt.", "r²SCAN+rVV10": 3.73, "HSE06-D3(BJ)": 3.5, "rev-vdW-DF2": 2.84, "ωB97M-V": 3.94}, {"member": "fluorinated rutile SnO₂(110), with 9.3 F per nm²", "note": "[Sn with 2 OiPr] → [vacancy] + SnF₂(OiPr)₂. With 2 OiPr, 1 of the surface's own O has changed site. That state's energy includes this, on which the methods can differ much. By a learned potential, the surface with 2 OiPr on its Sn atom and 2 F fewer is metastable by about 2.5 eV. Its own record lists a doubt.", "r²SCAN+rVV10": 4.42, "HSE06-D3(BJ)": 4.25, "rev-vdW-DF2": 3.5, "RPBE": 0.83, "ωB97M-V": 4.48}, {"member": "fluorinated wurtzite ZnO(10-10), with 11.9 F per nm²", "note": "[Zn with 2 OiPr] → [vacancy] + Zn(OiPr)₂. Around the vacancy, 1 of the surface's own O has changed site. That state's energy includes this, on which the methods can differ much. The whole face can rebuild to a lower form.", "r²SCAN+rVV10": 3.66, "HSE06-D3(BJ)": 3.54, "rev-vdW-DF2": 3.08, "RPBE": 1.27, "ωB97M-V": 3.71}, {"member": "fluorinated α-Al₂O₃(0001), with 10.2 F per nm²", "note": "[Al with 2 OiPr] → [vacancy] + AlF(OiPr)₂. It starts from a rebuilt surface, 0.97 eV below the prepared one in r²SCAN+rVV10, in which the Al atom has moved 5.5 Å and has 3 F and 3 O as neighbours. Its own record lists a doubt.", "r²SCAN+rVV10": 6.41, "HSE06-D3(BJ)": 6.37, "rev-vdW-DF2": 5.75, "RPBE": 3.74, "ωB97M-V": 6.38}, {"member": "fluorinated α-Al₂O₃(0001), with 15.3 F per nm²", "note": "[Al with 2 OiPr] → [vacancy] + AlF(OiPr)₂. By a learned potential, the surface with 2 OiPr on its Al atom and 2 F fewer is metastable by about 0.6 eV. Its own record lists a doubt.", "r²SCAN+rVV10": 4.58, "HSE06-D3(BJ)": 4.48, "rev-vdW-DF2": 3.72, "RPBE": 0.83, "ωB97M-V": 4.6}, {"member": "fluorinated β-Ga₂O₃(010), with 11.6 F per nm²", "note": "[Ga with 2 OiPr] → [vacancy] + GaF(OiPr)₂. By a learned potential, the surface with 2 OiPr on its Ga atom and 2 F fewer is metastable by about 0.3 eV. In r²SCAN+rVV10 the vacancy can heal by 1.2 eV. The whole face can rebuild to a lower form.", "r²SCAN+rVV10": 5.88, "HSE06-D3(BJ)": 5.31, "rev-vdW-DF2": 4.84, "RPBE": 2.04, "ωB97M-V": 5.93}, {"member": "α-AlF₃(01-12) at its fivefold site", "note": "[Al with 2 OiPr] → [vacancy] + AlF(OiPr)₂. With 2 OiPr, 1 of the surface's own F has gone to a new site, and that state's energy includes this, on which the methods can differ much. By a learned potential, the surface with 2 OiPr on its Al atom and 2 F fewer is metastable by about 0.8 eV. In r²SCAN+rVV10 the vacancy can heal by 0.7 eV.", "r²SCAN+rVV10": 5.72, "HSE06-D3(BJ)": 5.17, "rev-vdW-DF2": 4.8, "RPBE": 2.1, "ωB97M-V": 5.62}, {"member": "α-AlF₃(01-12) at its sixfold site", "note": "[Al with 2 OiPr] → [vacancy] + AlF(OiPr)₂. By a learned potential, the surface with 2 OiPr on its Al atom and 2 F fewer is metastable by about 0.2 eV. In r²SCAN+rVV10 the vacancy can heal by 0.8 eV.", "r²SCAN+rVV10": 6.37, "HSE06-D3(BJ)": 5.79, "rev-vdW-DF2": 5.32, "RPBE": 2.54, "ωB97M-V": 6.15}, {"member": "α-AlF₃(01-12) with one added AlF₃ unit", "note": "[Al with 2 OiPr] → [vacancy] + AlF(OiPr)₂.", "r²SCAN+rVV10": 4.71, "HSE06-D3(BJ)": 4.35, "rev-vdW-DF2": 3.99, "RPBE": 1.8, "ωB97M-V": 4.63}, {"member": "β-ZrF₄(100)", "note": "[Zr with 2 OiPr] → [vacancy] + ZrF₂(OiPr)₂.", "r²SCAN+rVV10": 4.26, "HSE06-D3(BJ)": 3.86, "rev-vdW-DF2": 3.28, "RPBE": 0.44, "ωB97M-V": 4.28}, {"member": "β-ZrF₄(100) with one added ZrF₄ unit", "note": "[Zr with 2 OiPr] → [vacancy] + ZrF₂(OiPr)₂. It starts from a rebuilt surface, 0.06 eV below the prepared one in r²SCAN+rVV10, in which the Zr atom has 6 F as neighbours. HSE06-D3(BJ), rev-vdW-DF2 and above all RPBE put the prepared surface below the rebuilt one, which shifts their values wherever only one side is rebuilt. With 2 OiPr, the Zr atom has moved 2.9 Å from its place in the rebuilt surface.", "r²SCAN+rVV10": 2.96, "HSE06-D3(BJ)": 2.46, "rev-vdW-DF2": 2.17, "RPBE": -0.41, "ωB97M-V": 2.94}]}, {"quantity": "the energy of the whole removal from this site, in eV", "methods_and_checks": ["A model of a step in thermal atomic layer etching. Materials and reagents are varied systematically, so this pair needn't be a known or workable etch. Each value is the energy of its equation's right side less the left, so a large positive one is a very unfavourable step. What isn't in square brackets is a gas. Each gas is the one written molecule, though some would condense or form dimers, as those of Al and Ga do strongly. Plane-wave PAW DFT, with no zero-point terms. Learned potentials proposed the structures, r²SCAN+rVV10 converged them, and any other method is a single point on those. RPBE has no dispersion term, so can put a state that dispersion binds, as it does a large adsorbed molecule, far too high. This sort missed our check against the temperatures at which chlorosilanes and TiCl₄ begin to etch fluoride powders, which tests only an order. Over 17 cases, the energy of an atom's whole removal from one flat face in r²SCAN+rVV10 put 28 of 38 like pairs (74%) in the measured order, where the mark was 75% and chance gives 50%. Those cases rest on seven slabs, and no other ligand or sort of surface was tested. With two or more ligands on the atom, one search alone can miss a far lower form. "], "members": [{"member": "GaF₃(01-12) at its fivefold site", "note": "[surface] + 2 iPrOH → [vacancy] + GaF(OiPr)₂ + 2 HF. In r²SCAN+rVV10 the vacancy can heal by 1.1 eV.", "r²SCAN+rVV10": 5.12, "HSE06-D3(BJ)": 4.59, "rev-vdW-DF2": 4.06, "RPBE": 2.88, "ωB97M-V": 4.91}, {"member": "HfF₄(100)", "note": "[surface] + 2 iPrOH → [vacancy] + HfF₂(OiPr)₂ + 2 HF.", "r²SCAN+rVV10": 4.4, "HSE06-D3(BJ)": 3.85, "rev-vdW-DF2": 3.39, "RPBE": 1.74, "ωB97M-V": 4.37}, {"member": "InF₃(01-12)", "note": "[surface] + 2 iPrOH → [vacancy] + InF(OiPr)₂ + 2 HF.", "r²SCAN+rVV10": 5.27, "HSE06-D3(BJ)": 4.82, "rev-vdW-DF2": 4.21, "RPBE": 3.17, "ωB97M-V": 5.14}, {"member": "LaF₃(0001)", "note": "[surface] + 2 iPrOH → [vacancy] + LaF(OiPr)₂ + 2 HF.", "r²SCAN+rVV10": 7.59, "HSE06-D3(BJ)": 7.04, "rev-vdW-DF2": 6.53, "RPBE": 4.44, "ωB97M-V": 7.77}, {"member": "MgF₂(110)", "note": "[surface] + 2 iPrOH → [vacancy] + Mg(OiPr)₂ + 2 HF. In r²SCAN+rVV10 the vacancy can heal by 1.0 eV.", "r²SCAN+rVV10": 7.54, "HSE06-D3(BJ)": 7.22, "rev-vdW-DF2": 6.75, "RPBE": 5.81, "ωB97M-V": 7.27}, {"member": "ScF₃(100) at its fivefold site", "note": "[surface] + 2 iPrOH → [vacancy] + ScF(OiPr)₂ + 2 HF. In r²SCAN+rVV10 the vacancy can heal by 0.5 eV. Its own record lists a doubt.", "r²SCAN+rVV10": 6.06, "HSE06-D3(BJ)": 6.45, "rev-vdW-DF2": 5.74, "RPBE": 5.7, "ωB97M-V": 6.07}, {"member": "SrF₂(111)", "note": "[surface] + 2 iPrOH → [vacancy] + Sr(OiPr)₂ + 2 HF.", "r²SCAN+rVV10": 8.2, "HSE06-D3(BJ)": 7.97, "rev-vdW-DF2": 7.58, "RPBE": 6.52, "ωB97M-V": 8.25}, {"member": "ZnF₂(110)", "note": "[surface] + 2 iPrOH → [vacancy] + Zn(OiPr)₂ + 2 HF. In r²SCAN+rVV10 the vacancy can heal by 0.7 eV.", "r²SCAN+rVV10": 4.62, "HSE06-D3(BJ)": 4.21, "rev-vdW-DF2": 3.68, "RPBE": 2.66, "ωB97M-V": 4.53}, {"member": "fluorinated bixbyite In₂O₃(111), with 3.4 F per nm²", "note": "[surface] + 2 iPrOH → [vacancy] + InF(OiPr)₂ + 2 HF.", "r²SCAN+rVV10": 7.06, "HSE06-D3(BJ)": 6.59, "rev-vdW-DF2": 5.91, "RPBE": 4.55, "ωB97M-V": 7.14}, {"member": "fluorinated monoclinic HfO₂(-111), with 18.3 F per nm²", "note": "[surface] + 2 iPrOH → [vacancy] + HfF₂(OiPr)₂ + 2 HF. It starts from a rebuilt surface, 1.19 eV below the prepared one in r²SCAN+rVV10, in which the Hf atom has already come out onto the surface, 6.3 Å from its site, and has 6 F as neighbours. An O and an F have also traded sites 8 Å from that atom, which gives 0.2 eV of that gain. The whole face can rebuild to a lower form. Its own record lists a doubt.", "r²SCAN+rVV10": 3.53, "HSE06-D3(BJ)": 3.21, "rev-vdW-DF2": 2.88, "RPBE": 1.96, "ωB97M-V": 3.55}, {"member": "fluorinated monoclinic ZrO₂(-111), with 18.0 F per nm²", "note": "[surface] + 2 iPrOH → [vacancy] + ZrF₂(OiPr)₂ + 2 HF. It starts from a rebuilt surface, 0.85 eV below the prepared one in r²SCAN+rVV10, in which the Zr atom has already come out onto the surface, 6.4 Å from its site, and has 6 F as neighbours. An O and an F have also traded sites 8 Å from that atom, which gives 0.2 eV of that gain. The whole face can rebuild to a lower form. Its own record lists a doubt.", "r²SCAN+rVV10": 3.44, "HSE06-D3(BJ)": 3.11, "rev-vdW-DF2": 2.81, "RPBE": 1.83, "ωB97M-V": 3.42}, {"member": "fluorinated rutile SnO₂(110), with 9.3 F per nm²", "note": "[surface] + 2 iPrOH → [vacancy] + SnF₂(OiPr)₂ + 2 HF. Its own record lists a doubt.", "r²SCAN+rVV10": 6.28, "HSE06-D3(BJ)": 6.03, "rev-vdW-DF2": 4.97, "RPBE": 3.26, "ωB97M-V": 6.3}, {"member": "fluorinated wurtzite ZnO(10-10), with 11.9 F per nm²", "note": "[surface] + 2 iPrOH → [vacancy] + Zn(OiPr)₂ + 2 HF. Around the vacancy, 1 of the surface's own O has changed site. That state's energy includes this, on which the methods can differ much. The whole face can rebuild to a lower form.", "r²SCAN+rVV10": 3.36, "HSE06-D3(BJ)": 3.21, "rev-vdW-DF2": 2.8, "RPBE": 2.24, "ωB97M-V": 3.35}, {"member": "fluorinated α-Al₂O₃(0001), with 10.2 F per nm²", "note": "[surface] + 2 iPrOH → [vacancy] + AlF(OiPr)₂ + 2 HF. It starts from a rebuilt surface, 0.97 eV below the prepared one in r²SCAN+rVV10, in which the Al atom has moved 5.5 Å and has 3 F and 3 O as neighbours. Its own record lists a doubt.", "r²SCAN+rVV10": 5.41, "HSE06-D3(BJ)": 5.18, "rev-vdW-DF2": 4.81, "RPBE": 3.99, "ωB97M-V": 5.21}, {"member": "fluorinated α-Al₂O₃(0001), with 15.3 F per nm²", "note": "[surface] + 2 iPrOH → [vacancy] + AlF(OiPr)₂ + 2 HF. Its own record lists a doubt.", "r²SCAN+rVV10": 5.81, "HSE06-D3(BJ)": 5.49, "rev-vdW-DF2": 4.93, "RPBE": 3.58, "ωB97M-V": 5.58}, {"member": "fluorinated β-Ga₂O₃(010), with 11.6 F per nm²", "note": "[surface] + 2 iPrOH → [vacancy] + GaF(OiPr)₂ + 2 HF. In r²SCAN+rVV10 the vacancy can heal by 1.2 eV. The whole face can rebuild to a lower form.", "r²SCAN+rVV10": 5.33, "HSE06-D3(BJ)": 4.71, "rev-vdW-DF2": 4.31, "RPBE": 2.81, "ωB97M-V": 5.27}, {"member": "α-AlF₃(01-12) at its fivefold site", "note": "[surface] + 2 iPrOH → [vacancy] + AlF(OiPr)₂ + 2 HF. In r²SCAN+rVV10 the vacancy can heal by 0.7 eV.", "r²SCAN+rVV10": 6.65, "HSE06-D3(BJ)": 6.12, "rev-vdW-DF2": 5.68, "RPBE": 4.37, "ωB97M-V": 6.37}, {"member": "α-AlF₃(01-12) at its sixfold site", "note": "[surface] + 2 iPrOH → [vacancy] + AlF(OiPr)₂ + 2 HF. In r²SCAN+rVV10 the vacancy can heal by 0.8 eV.", "r²SCAN+rVV10": 6.72, "HSE06-D3(BJ)": 6.19, "rev-vdW-DF2": 5.74, "RPBE": 4.45, "ωB97M-V": 6.43}, {"member": "α-AlF₃(01-12) with one added AlF₃ unit", "note": "[surface] + 2 iPrOH → [vacancy] + AlF(OiPr)₂ + 2 HF.", "r²SCAN+rVV10": 4.47, "HSE06-D3(BJ)": 4.08, "rev-vdW-DF2": 3.77, "RPBE": 2.95, "ωB97M-V": 4.23}, {"member": "β-ZrF₄(100)", "note": "[surface] + 2 iPrOH → [vacancy] + ZrF₂(OiPr)₂ + 2 HF.", "r²SCAN+rVV10": 4.23, "HSE06-D3(BJ)": 3.74, "rev-vdW-DF2": 3.28, "RPBE": 1.59, "ωB97M-V": 4.21}, {"member": "β-ZrF₄(100) with one added ZrF₄ unit", "note": "[surface] + 2 iPrOH → [vacancy] + ZrF₂(OiPr)₂ + 2 HF. It starts from a rebuilt surface, 0.06 eV below the prepared one in r²SCAN+rVV10, in which the Zr atom has 6 F as neighbours. HSE06-D3(BJ), rev-vdW-DF2 and above all RPBE put the prepared surface below the rebuilt one, which shifts their values wherever only one side is rebuilt.", "r²SCAN+rVV10": 2.88, "HSE06-D3(BJ)": 2.18, "rev-vdW-DF2": 1.93, "RPBE": 0.07, "ωB97M-V": 2.84}], "agreement": {"margin": 0.03, "all methods but RPBE": {"on_each_member's_sign": {"agree": 21, "disagree": 0}, "on_each_pair's_order": {"agree": 199, "disagree": 9, "too_close_to_tell": 2}}, "all methods": {"on_each_member's_sign": {"agree": 21, "disagree": 0}, "on_each_pair's_order": {"agree": 183, "disagree": 25, "too_close_to_tell": 2}}, "HSE06-D3(BJ) against r²SCAN+rVV10": {"on_each_member's_sign": {"agree": 21, "disagree": 0}, "on_each_pair's_order": {"agree": 203, "disagree": 6, "too_close_to_tell": 1}, "mean_difference": -0.38, "mean_absolute_difference_as_percent_of_the_mean_size": 7.7, "mean_absolute_difference_in_changes_between_members_as_percent_of_their_mean_size": 12.9}, "rev-vdW-DF2 against r²SCAN+rVV10": {"on_each_member's_sign": {"agree": 21, "disagree": 0}, "on_each_pair's_order": {"agree": 204, "disagree": 4, "too_close_to_tell": 2}, "mean_difference": -0.867, "mean_absolute_difference_as_percent_of_the_mean_size": 16.0, "mean_absolute_difference_in_changes_between_members_as_percent_of_their_mean_size": 15.1}, "ωB97M-V against r²SCAN+rVV10": {"on_each_member's_sign": {"agree": 21, "disagree": 0}, "on_each_pair's_order": {"agree": 207, "disagree": 2, "too_close_to_tell": 1}, "mean_difference": -0.0838, "mean_absolute_difference_as_percent_of_the_mean_size": 2.2, "mean_absolute_difference_in_changes_between_members_as_percent_of_their_mean_size": 8.6}, "RPBE against r²SCAN+rVV10": {"on_each_member's_sign": {"agree": 21, "disagree": 0}, "on_each_pair's_order": {"agree": 186, "disagree": 23, "too_close_to_tell": 1}, "mean_difference": -2.07, "mean_absolute_difference_as_percent_of_the_mean_size": 38.1, "mean_absolute_difference_in_changes_between_members_as_percent_of_their_mean_size": 43.0}}}, {"quantity": "the energy of the whole removal from the bulk crystal, in eV", "methods_and_checks": ["A model of a step in thermal atomic layer etching. Materials and reagents are varied systematically, so this pair needn't be a known or workable etch. Each value is the energy of its equation's right side less the left, so a large positive one is a very unfavourable step. What isn't in square brackets is a gas. Each gas is the one written molecule, though some would condense or form dimers, as those of Al and Ga do strongly. Plane-wave PAW DFT, with no zero-point terms. Learned potentials proposed the structures, r²SCAN+rVV10 converged them, and any other method is a single point on those. RPBE has no dispersion term, so can put a state that dispersion binds, as it does a large adsorbed molecule, far too high. This sort missed our check against the temperatures at which chlorosilanes and TiCl₄ begin to etch fluoride powders, which tests only an order. Over 17 cases, the energy of an atom's whole removal from one flat face in r²SCAN+rVV10 put 28 of 38 like pairs (74%) in the measured order, where the mark was 75% and chance gives 50%. Those cases rest on seven slabs, and no other ligand or sort of surface was tested. With two or more ligands on the atom, one search alone can miss a far lower form. "], "members": [{"member": "GaF₃(01-12) at its fivefold site", "note": "[Ga's share of the crystal] + 2 iPrOH → GaF(OiPr)₂ + 2 HF. It doesn't depend on the face.", "r²SCAN+rVV10": 3.29, "HSE06-D3(BJ)": 2.89, "rev-vdW-DF2": 2.54, "RPBE": 1.73, "ωB97M-V": 3.12}, {"member": "HfF₄(100)", "note": "[Hf's share of the crystal] + 2 iPrOH → HfF₂(OiPr)₂ + 2 HF. It doesn't depend on the face.", "r²SCAN+rVV10": 3.48, "HSE06-D3(BJ)": 3.01, "rev-vdW-DF2": 2.67, "RPBE": 1.42, "ωB97M-V": 3.45}, {"member": "InF₃(01-12)", "note": "[In's share of the crystal] + 2 iPrOH → InF(OiPr)₂ + 2 HF. It doesn't depend on the face.", "r²SCAN+rVV10": 4.08, "HSE06-D3(BJ)": 3.74, "rev-vdW-DF2": 3.3, "RPBE": 2.62, "ωB97M-V": 3.97}, {"member": "LaF₃(0001)", "note": "[La's share of the crystal] + 2 iPrOH → LaF(OiPr)₂ + 2 HF. It doesn't depend on the face.", "r²SCAN+rVV10": 5.85, "HSE06-D3(BJ)": 5.57, "rev-vdW-DF2": 5.14, "RPBE": 3.78, "ωB97M-V": 6.0}, {"member": "MgF₂(110)", "note": "[Mg's share of the crystal] + 2 iPrOH → Mg(OiPr)₂ + 2 HF. It doesn't depend on the face.", "r²SCAN+rVV10": 5.7, "HSE06-D3(BJ)": 5.5, "rev-vdW-DF2": 5.15, "RPBE": 4.48, "ωB97M-V": 5.49}, {"member": "ScF₃(100) at its fivefold site", "note": "[Sc's share of the crystal] + 2 iPrOH → ScF(OiPr)₂ + 2 HF. It doesn't depend on the face. Its own record lists a doubt.", "r²SCAN+rVV10": 4.78, "HSE06-D3(BJ)": 4.61, "rev-vdW-DF2": 4.23, "RPBE": 3.61, "ωB97M-V": 4.77}, {"member": "SrF₂(111)", "note": "[Sr's share of the crystal] + 2 iPrOH → Sr(OiPr)₂ + 2 HF. It doesn't depend on the face.", "r²SCAN+rVV10": 6.04, "HSE06-D3(BJ)": 5.9, "rev-vdW-DF2": 5.56, "RPBE": 4.76, "ωB97M-V": 6.01}, {"member": "ZnF₂(110)", "note": "[Zn's share of the crystal] + 2 iPrOH → Zn(OiPr)₂ + 2 HF. It doesn't depend on the face.", "r²SCAN+rVV10": 3.45, "HSE06-D3(BJ)": 3.2, "rev-vdW-DF2": 2.75, "RPBE": 2.11, "ωB97M-V": 3.4}, {"member": "α-AlF₃(01-12) at its fivefold site", "note": "[Al's share of the crystal] + 2 iPrOH → AlF(OiPr)₂ + 2 HF. It doesn't depend on the face.", "r²SCAN+rVV10": 4.39, "HSE06-D3(BJ)": 4.03, "rev-vdW-DF2": 3.75, "RPBE": 2.94, "ωB97M-V": 4.17}, {"member": "α-AlF₃(01-12) at its sixfold site", "note": "[Al's share of the crystal] + 2 iPrOH → AlF(OiPr)₂ + 2 HF. It doesn't depend on the face.", "r²SCAN+rVV10": 4.39, "HSE06-D3(BJ)": 4.03, "rev-vdW-DF2": 3.75, "RPBE": 2.94, "ωB97M-V": 4.17}, {"member": "α-AlF₃(01-12) with one added AlF₃ unit", "note": "[Al's share of the crystal] + 2 iPrOH → AlF(OiPr)₂ + 2 HF. It doesn't depend on the face.", "r²SCAN+rVV10": 4.39, "HSE06-D3(BJ)": 4.03, "rev-vdW-DF2": 3.75, "RPBE": 2.94, "ωB97M-V": 4.17}, {"member": "β-ZrF₄(100)", "note": "[Zr's share of the crystal] + 2 iPrOH → ZrF₂(OiPr)₂ + 2 HF. It doesn't depend on the face.", "r²SCAN+rVV10": 3.37, "HSE06-D3(BJ)": 2.93, "rev-vdW-DF2": 2.61, "RPBE": 1.32, "ωB97M-V": 3.34}, {"member": "β-ZrF₄(100) with one added ZrF₄ unit", "note": "[Zr's share of the crystal] + 2 iPrOH → ZrF₂(OiPr)₂ + 2 HF. It doesn't depend on the face.", "r²SCAN+rVV10": 3.37, "HSE06-D3(BJ)": 2.93, "rev-vdW-DF2": 2.61, "RPBE": 1.32, "ωB97M-V": 3.34}], "agreement": {"margin": 0.03, "all methods but RPBE": {"on_each_member's_sign": {"agree": 13, "disagree": 0}, "on_each_pair's_order": {"agree": 71, "disagree": 1, "too_close_to_tell": 6}}, "all methods": {"on_each_member's_sign": {"agree": 13, "disagree": 0}, "on_each_pair's_order": {"agree": 68, "disagree": 5, "too_close_to_tell": 5}}, "HSE06-D3(BJ) against r²SCAN+rVV10": {"on_each_member's_sign": {"agree": 13, "disagree": 0}, "on_each_pair's_order": {"agree": 73, "disagree": 0, "too_close_to_tell": 5}, "mean_difference": -0.324, "mean_absolute_difference_as_percent_of_the_mean_size": 7.4, "mean_absolute_difference_in_changes_between_members_as_percent_of_their_mean_size": 11.1}, "rev-vdW-DF2 against r²SCAN+rVV10": {"on_each_member's_sign": {"agree": 13, "disagree": 0}, "on_each_pair's_order": {"agree": 72, "disagree": 0, "too_close_to_tell": 6}, "mean_difference": -0.675, "mean_absolute_difference_as_percent_of_the_mean_size": 15.5, "mean_absolute_difference_in_changes_between_members_as_percent_of_their_mean_size": 10.4}, "ωB97M-V against r²SCAN+rVV10": {"on_each_member's_sign": {"agree": 13, "disagree": 0}, "on_each_pair's_order": {"agree": 72, "disagree": 0, "too_close_to_tell": 6}, "mean_difference": -0.0908, "mean_absolute_difference_as_percent_of_the_mean_size": 2.6, "mean_absolute_difference_in_changes_between_members_as_percent_of_their_mean_size": 11.1}, "RPBE against r²SCAN+rVV10": {"on_each_member's_sign": {"agree": 13, "disagree": 0}, "on_each_pair's_order": {"agree": 69, "disagree": 4, "too_close_to_tell": 5}, "mean_difference": -1.59, "mean_absolute_difference_as_percent_of_the_mean_size": 36.4, "mean_absolute_difference_in_changes_between_members_as_percent_of_their_mean_size": 33.9}}}]}